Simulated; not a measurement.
{"formula": "NiMnCl4", "space_group": "P2/m", "property": "relaxed structure and formation energy", "method": {"name": "r²SCAN+U+rVV10 (U = 2.4 eV on Ni and 1.7 eV on Mn)", "program": "dft", "known_error": "On oxides and halides with a U in our tests, it missed measured formation enthalpies by 0.03 eV per atom and volumes by 2% on average. Its competing phases and elements may have used any of our builds. Put on one zero, their energies agreed within 0.13 meV per atom in nine of ten, but about one magnetic run in fifty ended in another state."}, "notes": ["A learned potential took the relaxation's first steps, and DFT finished it. No distortion of lower symmetry was looked for, except any that an order of spins or orbitals brings, so the crystal may be unstable against one.", "The hull is built from a list of measured and predicted phases of these elements, in the same method. Most of those were relaxed by a learned potential and then loosely by DFT, which in a few left the potential's cell as it was.", "The energies of the metals with a U, and of O₂, F₂ and Cl₂, each have a shift that is fitted to measured formation enthalpies.", "A label such as Cl1 counts that element's sites, in the structure's order.", "The formation energy is relative to Ni's fitted energy, Mn's fitted energy and Cl₂'s fitted energy.", "Our list of phases has no other structure of this formula, so none was compared.", "Its gap is called direct or indirect in the zone of the magnetic cell, which is twice as large as the crystal's primitive cell and folds its bands.", "In our tests on five chlorides and bromides, the gap in r²SCAN with a U was up to 1.5 eV too narrow.", "r²SCAN+U+rVV10 can choose the wrong magnetic order, or give one to a crystal that really has none."], "structure": {"cell": {"a": 6.209, "b": 3.567, "c": 5.784, "beta": 89.78}, "sites": [["Ni", "1a", 0, 0, 0], ["Mn", "1e", 0.5, 0.5, 0], ["Cl", "2m", 0.3208, 0, 0.7599], ["Cl", "2n", 0.1539, 0.5, 0.2317]], "relaxed_in": "r²SCAN+U+rVV10 (U = 2.4 eV on Ni and 1.7 eV on Mn)", "before_relaxation": {"source": "a calculated one from the Alexandria database", "space_group": "P2/m", "cell": {"a": 6.216, "b": 3.588, "c": 6.461, "beta": 94.73}, "sites": [["Ni", "1a", 0, 0, 0], ["Mn", "1e", 0.5, 0.5, 0], ["Cl", "2m", 0.3013, 0, 0.7855], ["Cl", "2n", 0.1703, 0.5, 0.207]]}}, "values": {"formation_energy_eV_per_atom": -1.325, "energy_above_hull_meV_per_atom": 12, "band_gap_eV": 2.56, "gap_is_direct": false, "least_direct_gap_eV": 2.68, "density_g_per_cm3": 3.31, "volume_Å3_per_atom": 21.35, "magnetic_order": "antiferromagnetic", "kind_of_order_is_decided_in_this_method": true, "net_moment_μB_per_formula_unit": 0.0, "dimensions_of_bonding": 2, "is_polar": false, "nearest_neighbours_Å": {"Ni–Cl": 2.42, "Mn–Cl": 2.52}, "neighbours": {"Ni": "6 Cl (2 at 2.42 and 4 at 2.43 Å) [NiCl₆ octahedron, angles 86 to 94°]", "Mn": "6 Cl (4 at 2.52 and 2 at 2.53 Å) [MnCl₆ octahedron, angles 85 to 95°]", "Cl1": "1 Ni at 2.42 Å and 2 Mn at 2.52 Å", "Cl2": "2 Ni at 2.43 Å and 1 Mn at 2.53 Å"}, "shortest_distances_of_other_pairs_Å": {"Ni–Ni": 3.57, "Mn–Mn": 3.57, "Ni–Mn": 3.58}, "lowest_mixture_of_other_formulas": [{"formula": "MnCl2", "space_group": "R-3m", "share_of_atoms": 0.5, "formation_energy_eV_per_atom": -1.635, "structure_is_from": "the Materials Project"}, {"formula": "NiCl2", "space_group": "R-3m", "share_of_atoms": 0.5, "formation_energy_eV_per_atom": -1.039, "structure_is_from": "the Materials Project"}], "energy_above_that_mixture_meV_per_atom": 12}, "notes_on_the_results": {"notes": ["Through its 6 Cl, Ni shares edges with 2 Ni and 4 Mn. Through its 6 Cl, Mn shares edges with 4 Ni and 2 Mn.", "The strongest bonds, judged by their lengths, form layers, and the shortest contact between those is Cl–Cl at 3.64 Å.", "Occupations of the d shells' natural orbitals, out of 1 for each spin, with U = 1.7 eV on Mn and 2.4 eV on Ni: Ni, majority 1.00 × 5 and minority 1.00 × 3, 0.17 × 2; Mn, majority 1.00 × 5 and minority 0.10 × 2, 0.02 × 3."]}, "run_times": {"relaxation_and_ground_state": ["The learned potential PET-OMat, first guess at the structure, which DFT may not use (6 atoms): 7 s on 4 vCPUs (Intel Xeon).", "r²SCAN+U+rVV10 single point, 15 runs (spin-polarised): from 7 s (6 atoms, 72 k-points, light settings) to 25 s (12 atoms, 32 k-points, light settings) on 4 vCPUs, summing to 3.2 min.", "r²SCAN+U+rVV10 single point, 3 runs (12 atoms, 96 k-points, spin-polarised, light settings): 9 to 19 s each on 16 vCPUs (Intel Xeon), summing to 43 s.", "r²SCAN+U+rVV10 relaxation, 5 runs (spin-polarised): from 10 s (6 atoms, 72 k-points, 2 steps) to 22 s (12 atoms, 144 k-points, 2 steps) on 16 vCPUs (Intel Xeon), summing to 79 s.", "r²SCAN+U+rVV10 single point with band energies, 3 runs (12 atoms, 144 k-points, spin-polarised): from 15 s (bands at 65 k-points) to 17 s (bands at 30 k-points) on 16 vCPUs (Intel Xeon), summing to 49 s.", "Together these used 59 vCPU-minutes."]}}